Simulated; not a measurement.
{"formula": "Mn4RhS8", "space_group": "C2/m", "property": "altermagnetism and spin splitting", "method": {"name": "r²SCAN", "program": "dft", "known_error": "Its classing of a given order agreed with a second analysis for all 137 antiferromagnets in our tests, so it is as sure as the calculated order and structure."}, "notes": ["These values belong to the calculated collinear order, which may well not be the real one, and another order would have others.", "The remaining notes are on the crystal's structure and ground state.", "r²SCAN can give a metal moments that are too large, or that the real one lacks, and can choose the wrong order."], "caution": "The crystal's structure or ground state is in some doubt; see the notes after the results.", "structure": {"cell": {"a": 11.089, "b": 6.833, "c": 7.898, "beta": 130.35}, "sites": [["Mn", "4g", 0, 0.2768, 0], ["Mn", "4i", 0.2747, 0, 0.5166], ["Rh", "2c", 0, 0, 0.5], ["S", "4i", 0.004, 0, 0.8081], ["S", "4i", 0.4604, 0, 0.1851], ["S", "8j", 0.2085, 0.2357, 0.666]], "relaxed_in": "r²SCAN", "starting_structure": "a calculated one from the Alexandria database"}, "values": {"is_altermagnet": false, "largest_spin_moment_within_a_sphere_μB": 3.63}, "ground_state": {"method": "r²SCAN", "program": "dft", "energy_above_hull_meV_per_atom": 44, "magnetic_order": "antiferromagnetic"}, "notes_on_the_results": {"notes": ["In the calculated order, spins are opposed in all of the Mn1–Mn1 pairs at 3.05 Å and in half of the Mn1–Mn2 pairs at 3.29 Å. An element's sites are numbered as they come in the structure. The real crystal's pattern can be another.", "It isn't an altermagnet, since a translation takes one spin's atoms to the other's, which makes the two spins' bands the same at every k-point. None of the orders that were searched is one.", "The remaining notes are on the crystal's structure and ground state.", "In its magnetic order, a distortion strains the crystal by up to 0.3% and shifts atoms by up to 0.03 Å, which is averaged out in the structure that is given.", "The ground state's bands, in r²SCAN, touch or overlap only slightly, and that functional can close a real gap."]}}